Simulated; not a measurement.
{"formula": "Na3SiSe4", "space_group": "P2_1/c", "property": "point defect", "of": {"defect": "Se vacancy", "site": ["Se", "4e", 0.4791, 0.1512, 0.2202]}, "method": {"name": "r²SCAN+rVV10 supercell at one k-point, searched from several starting structures in PBEsol, corrected for its size, and set against HSE06's band edges", "program": "VASP 6.6.1, with our DFT code for the band edges and the permittivity, and pydefect 0.10.1 for the correction", "known_error": "Seven anion vacancies' levels were 0.6 eV from measured ones on average; formation energies were 0.5 eV off for Schottky and Frenkel pairs, nearly all in halides, and a like calculation of neutral oxygen vacancies was 0.8 eV off."}, "notes": ["The remaining notes are on the crystal's structure and ground state.", "The gap in r²SCAN+rVV10 is typically 20 to 30% too narrow, by our tests."], "caution": "Some of these results are doubtful; see the notes after them.", "structure": {"cell": {"a": 7.256, "b": 16.859, "c": 13.624, "beta": 98.96}, "sites": [["Na", "4e", 0.0137, 0.202, 0.2848], ["Na", "4e", 0.0537, 0.5505, 0.7185], ["Na", "4e", 0.2468, 0.0659, 0.5004], ["Na", "4e", 0.2972, 0.6703, 0.9913], ["Na", "4e", 0.4278, 0.6118, 0.4788], ["Na", "4e", 0.4272, 0.1727, 0.7675], ["Si", "4e", 0.1128, 0.2243, 0.0277], ["Si", "4e", 0.3923, 0.5265, 0.231], ["Se", "4e", 0.058, 0.1812, 0.6365], ["Se", "4e", 0.1403, 0.6808, 0.5753], ["Se", "4e", 0.139, 0.5662, 0.1266], ["Se", "4e", 0.1975, 0.1077, 0.1177], ["Se", "4e", 0.3233, 0.0323, 0.8674], ["Se", "4e", 0.3362, 0.2341, 0.4431], ["Se", "4e", 0.4072, 0.5431, 0.8469], ["Se", "4e", 0.4791, 0.1512, 0.2202]], "relaxed_in": "r²SCAN+rVV10", "starting_structure": "a calculated one from the Materials Project"}, "values": {"host_band_gap_eV": 2.73, "stable_charges": [0], "further_charges_may_be_stable": true, "transition_levels": [], "formation_energy_with_fermi_level_at_valence_band_top_eV": {"0": 0.99}, "formation_energy_with_fermi_level_in_mid_gap_eV": 0.99, "growth_for_these_energies": {"favours_the_defect": "most", "chemical_potentials_from_elements_at_0_K_eV": {"Se": 0.0}, "in_equilibrium_with": ["elemental Se"]}}, "ground_state": {"method": "r²SCAN+rVV10", "program": "our DFT code", "energy_above_hull_meV_per_atom": 1, "magnetic_order": "none"}, "notes_on_the_results": {"notes": ["From another starting structure this defect rearranged the whole cell, so a lower form exists, its energies are upper limits, and its levels may be wrong.", "Charges from +2 to −2 were calculated, in a supercell of 128 atoms whose images lie 14.4 Å apart. There, at one mean-value k-point, away from Γ, VASP relaxed 19 defect structures with PBEsol, and then, with r²SCAN+rVV10, the best at each charge that the defect held. A relaxation stops, often at its first step in the second functional, once it is predicted to gain under 4 meV more in the first or 8 meV in the second, and that gain is counted. One that runs out of steps may have up to 50 meV left. The size correction (after Kumagai and Oba) uses a static permittivity of 8.1 to 8.5 by axis. Of three sites it is on the one that is lowest at a charge of 0, by 1.25 and 1.31 eV in PBEsol. Its other charges were started only there, and on another site its levels may differ. Of the eight sites that Se has, only three were calculated.", "Aligned by the mean electrostatic potential, HSE06's valence-band top lies 0.35 eV below r²SCAN+rVV10's, and its conduction-band bottom 0.35 eV above r²SCAN+rVV10's, whose gap is 2.04 eV with the supercell's settings. Unless it is said below, a deep level stays put while those edges move, so its depth changes by that edge's shift.", "At a charge of 0, one Se atom nearby moves 2.4 Å, into the empty site (so that the vacancy is then on that atom's site), and then has 2 Si at 2.41 to 2.46 Å and 1 Na at 2.93 Å, while one other Se atom moves 2.1 Å towards the site. At a charge of −2, one Se atom nearby moves 2.5 Å, into the empty site (so that the vacancy is then on that atom's site), and then has 2 Si at 2.39 to 2.44 Å, while one other Se atom moves 2.3 Å towards the site.", "The following capture's numbers are only for information, and aren't settled, since the energy of one of its two charges isn't. At a charge of −2 the defect can capture a hole from the valence-band top, which frees 1.42 eV. Its luminescence isn't settled, since with the atoms held the charge of −1 didn't stay on the defect, so these numbers are only for information. The atoms then move, by 10.1 amu^½ Å in mass-weighted distance, and give 0.69 eV to phonons, so the emission peaks at 0.73 eV. Of that relaxation, 0.09 eV is the correction for the cell's size, mostly for the ions' polarisation beyond it. The motion and its forces are only those within the cell. By the forces that set off that motion, the phonons' mean energy is 13 meV, and so the Huang–Rhys factor is 52. That makes the band 0.23 eV wide at half its height in the cold, and 0.45 eV at 300 K. The two states' parabolas cross 0.19 eV up, which is the classical barrier to capture without light. Any error in HSE06's gap passes into these energies. This capture is at the level (−1/−2), 1.42 eV above the valence-band top and 1.32 eV below the conduction-band bottom. That isn't among the levels above, since the state at a charge of −1 misses being stable by 0.16 eV where it comes nearest. In that state, with one unpaired electron and 84% of the atoms' spin on two Se, one Se atom nearby moves 2.5 Å, into the empty site (so that the vacancy is then on that atom's site), and then has 2 Si at 2.40 to 2.45 Å, while one other Se atom moves 2.3 Å towards the site.", "At a charge of −2 at least one starting structure didn't settle, or rearranged the whole cell, and is left out.", "At a charge of −2, but for the move of the conduction-band bottom to HSE06's, electrons are bound hardly more deeply than in the perfect crystal, if at all, and may lie on the host. So that charge isn't counted. A separate search, for the crystal's doping limits, found this defect lower, with a formation energy at the valence-band top of 0.55 eV at a charge of +2, though perhaps on another site. So a stable charge or a level may be missing or wrong here. Whether a charge more negative than 0 is stable isn't known, since that turns on an energy that this method can't give.", "These numbers aren't settled, and are only for information. With the Fermi level at the valence-band top, the formation energy came out at 2.72 eV at a charge of −1 and 4.14 eV at −2. Counted from the valence-band top, the runs put the level (0/−2) at 1.58 eV.", "At a charge of 0 and −2 the vacancy has moved from the site that is named to a neighbouring one, which may be of another kind. Only the nearest neighbours are listed, so longer bonds may be left out. HSE06 often makes so wide a gap too narrow, by a few tenths of an eV or, in the widest, by over 2 eV, so levels may lie further from one edge or both than is given, and one just inside the true gap may be missed. The edges' error also passes into the formation energies of charged states, and of those with a shallow or localised carrier.", "The remark that a lower form exists rests on a run at a charge of −4, beyond the charges that were calculated here. So a further charge may be stable, but that doesn't show a lower form at any of these."]}, "run_times": {"this_property": ["Our DFT code, r²SCAN single point, 2 runs (64 atoms): 12 s (8 k-points) and 80 s (36 k-points) on 16 vCPUs.", "Our DFT code, r²SCAN single point with band energies, 3 runs (64 atoms): from 56 s (16 k-points, bands at 4 k-points) to 1.8 min (8 k-points, bands at 34 k-points) on 16 vCPUs (Intel Xeon), summing to 4.2 min.", "Our DFT code, HSE06 single point with band energies (64 atoms, 3 k-points, bands at 2 k-points): 11 min on 32 vCPUs (Intel Xeon).", "Our DFT code, r²SCAN DFPT Γ-point phonons, permittivity and Born charges with their ground state (64 atoms, 12 k-points, further k-points of its own for the field's response): 11 min on 16 vCPUs (AMD EPYC).", "pydefect, finite-size charge corrections, 17 runs: 2 to 3 s each on 4 vCPUs, summing to 39 s.", "Its runs, timed or not, include those on the perfect crystal, and any on an element, but not those behind its hull of competing phases."]}}